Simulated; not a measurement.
{"formula": "AgCuZnSiTe4", "space_group": "I-4", "property": "point defect", "of": {"defect": "Al on Si's site"}, "method": {"name": "HSE06 supercell at one k-point, with the atoms held where r²SCAN+rVV10 left them after a search in PBEsol, and corrected for its size", "program": "VASP 6.6.1, with our DFT code for the band gap and the permittivities, and pydefect 0.10.1 for the correction", "known_error": "Only two deep acceptors' levels were checked, which were 0.06 and 0.13 eV deeper than measured."}, "notes": ["Charges from +1 to −1 were calculated, in a supercell of 48 atoms whose images lie 11.3 Å apart. There, at one mean-value k-point, away from Γ, VASP relaxed eight defect structures with PBEsol, and then, with r²SCAN+rVV10, the best at each charge that the defect held. A relaxation stops, often at its first step in the second functional, once it is predicted to gain under 4 meV more in the first or 8 meV in the second, and that gain is counted. One that runs out of steps may have up to 50 meV left. The size correction (after Kumagai and Oba) uses a static permittivity of 11.1 to 11.9 by axis, from our DFT code's perturbation theory with r²SCAN. That functional gives this crystal a direct gap of only 0.48 eV, so the permittivity is a rough one, from a coarse k-mesh that avoids the points of high symmetry.", "Only the nearest neighbours are listed, so longer bonds may be left out.", "A shallow level's depth isn't the hybrid's own, since the model takes its mass and permittivity from the study in r²SCAN.", "The remaining notes are on the crystal's structure and ground state.", "The ground state's two gaps alone don't show whether spin–orbit coupling has inverted the bands.", "r²SCAN+rVV10 puts Cu's and Ag's filled d levels too high, so such a compound's gap is typically 0.6 to 1.1 eV too narrow, and can close.", "With spin–orbit coupling a gap in r²SCAN+rVV10 is usually too narrow, unless the bands are inverted, so it needn't be nearer the real one than the gap without."], "values": {"host_band_gap_eV": 0.98, "stable_charges": [0, -1], "transition_levels": [{"charges": "0/-1", "above_valence_band_eV": 0.04, "below_conduction_band_eV": 0.94, "kind": "shallow acceptor"}]}, "structure": {"cell": {"a": 6.038, "c": 12.176}, "sites": [["Ag", "2a", 0, 0, 0], ["Cu", "2b", 0, 0, 0.5], ["Zn", "2c", 0, 0.5, 0.25], ["Si", "2d", 0, 0.5, 0.75], ["Te", "8g", 0.228, 0.2461, 0.6266]], "relaxed_in": "r²SCAN+rVV10", "starting_structure": "a calculated one from the Open Quantum Materials Database"}, "ground_state": {"method": "r²SCAN+rVV10", "program": "our DFT code", "energy_above_hull_meV_per_atom": 28, "magnetic_order": "none"}, "notes_on_the_results": {"notes": ["VASP then ran HSE06 on two of the defect's structures and on the perfect cell, with the atoms held. Those are the states that were stable in r²SCAN or might become so, and the hybrid hasn't tested any other charge. The valence-band top is the perfect cell's highest level, moved by r²SCAN's step from its k-point to the true top, and the gap of 1.0 eV is HSE06's by our DFT code. These values leave out spin–orbit coupling, which narrows the ground state's gap by 0.17 eV.", "As the Fermi level rises through the gap, the defect's charge goes from 0 to −1. (0/−1) is shallow: no deeper state of its hole was found, and a hydrogen-like model with a calculated band mass of 0.4 free-electron masses binds it by roughly 0.04 eV. No positive state was found to be stable in the gap.", "Counting from the valence-band top, the study from r²SCAN+rVV10's energies, in the same gap, has (0/−1) shallow, about 0.04 eV from the valence-band top by a hydrogen-like model.", "At a charge of −1, it has 4 Te at 2.61 Å, where Si had 4 Te at 2.55 Å."]}, "run_times": {"this_property": ["Our DFT code, r²SCAN single point, 2 runs (8 atoms): 7 s (4×4×4 k-mesh) and 31 s (200 k-points) on 4 vCPUs (Intel Xeon).", "Our DFT code, r²SCAN single point with band energies, 3 runs (8 atoms): from 6 s (5×5×5 k-mesh, bands at 3 k-points) to 46 s (5×5×5 k-mesh, bands at 97 k-points) on 4 vCPUs, summing to 63 s.", "Our DFT code, HSE06 single point with band energies (8 atoms, 75 k-points, bands at 2 k-points): 2.1 min on 16 vCPUs (AMD EPYC).", "Our DFT code, HSE06 single point (8 atoms, 75 k-points): 58 s on 16 vCPUs (AMD EPYC).", "Our DFT code, r²SCAN DFPT permittivity and Born charges with their ground state (8 atoms, 4×4×4 k-mesh): 3.7 min on 16 vCPUs (AMD EPYC).", "Our DFT code, r²SCAN DFPT Γ-point phonons with their ground state (8 atoms, 4×4×4 k-mesh): 13 min on 16 vCPUs (AMD EPYC).", "pydefect, finite-size charge corrections, 8 runs: 2 to 3 s each on 4 vCPUs (AMD EPYC), summing to 17 s.", "Its runs, timed or not, include those on the perfect crystal, and the semilocal search for the defect's structures."]}}